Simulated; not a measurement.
{"formula": "TiMnIrSi", "space_group": "F-43m", "property": "relaxed structure and formation energy", "method": {"name": "r²SCAN", "program": "dft", "known_error": "On alloys and other crystals with few anions or none in our tests, it missed measured formation enthalpies by 0.05 eV per atom and volumes by 1.5% on average. Its competing phases and elements may have used one too. Put on one zero, their energies agreed within 0.13 meV per atom in nine of ten, but about one magnetic run in fifty ended in another state."}, "notes": ["A learned potential took the relaxation's first steps, and DFT finished it. No distortion of lower symmetry was looked for, except any that an order of spins or orbitals brings, so the crystal may be unstable against one.", "The values with spin–orbit coupling rest on a further run, with no atom moved. All the others leave it out.", "The hull is built from a list of measured and predicted phases of these elements, in the same method. Most of those were relaxed by a learned potential and then loosely by DFT, which in a few left the potential's cell as it was.", "In our tests the cohesive energies of 22 transition metals missed by 0.4 eV per atom on average, and a compound carries its elements' errors in proportion.", "Our list of phases has no other structure of this formula, so none was compared.", "In an intermetallic compound, boride, carbide or silicide of a transition metal, the gap in r²SCAN can be too wide as well as too narrow."], "caution": "Some of these results are doubtful; see the notes after them.", "values": {"formation_energy_eV_per_atom": -0.736, "energy_above_hull_meV_per_atom": 80, "cohesive_energy_eV_per_atom": 5.66, "band_gap_eV": 0.5, "gap_is_direct": false, "least_direct_gap_eV": 0.77, "density_g_per_cm3": 10.55, "volume_Å3_per_atom": 12.71, "magnetic_order": "none", "formation_energy_with_spin_orbit_eV_per_atom": -0.731, "band_gap_with_spin_orbit_eV": 0.5, "least_direct_gap_with_spin_orbit_eV": 0.75, "dimensions_of_bonding": 3, "is_polar": false, "nearest_neighbours_Å": {"Mn–Si": 2.55, "Ti–Ir": 2.55, "Ti–Mn": 2.55}, "neighbours": {"Ti": "4 Mn at 2.55 Å, 4 Ir at 2.55 Å and 6 Si at 2.94 Å", "Mn": "4 Ti at 2.55 Å, 4 Si at 2.55 Å and 6 Ir at 2.94 Å", "Ir": "4 Ti at 2.55 Å, 4 Si at 2.55 Å and 6 Mn at 2.94 Å", "Si": "4 Mn at 2.55 Å, 4 Ir at 2.55 Å and 6 Ti at 2.94 Å"}, "lowest_mixture_of_other_formulas": [{"formula": "TiIrSi", "space_group": "Pnma", "share_of_atoms": 0.562, "formation_energy_eV_per_atom": -1.068, "structure_is_from": "the Materials Project"}, {"formula": "Mn3Ir", "space_group": "Pm-3m", "share_of_atoms": 0.25, "formation_energy_eV_per_atom": -0.363, "structure_is_by_analogy": true}, {"formula": "TiMnSi", "space_group": "P-62m", "share_of_atoms": 0.188, "formation_energy_eV_per_atom": -0.667, "structure_is_by_analogy": true}], "energy_above_that_mixture_meV_per_atom": 80}, "structure": {"cell": {"a": 5.88}, "sites": [["Ti", "4a", 0, 0, 0], ["Mn", "4c", 0.25, 0.25, 0.25], ["Ir", "4d", 0.75, 0.75, 0.75], ["Si", "4b", 0.5, 0.5, 0.5]], "relaxed_in": "r²SCAN", "before_relaxation": {"source": "a calculated one from the Open Quantum Materials Database", "space_group": "F-43m", "cell": {"a": 5.91}, "sites": [["Ti", "4a", 0, 0, 0], ["Mn", "4c", 0.25, 0.25, 0.25], ["Ir", "4d", 0.75, 0.75, 0.75], ["Si", "4b", 0.5, 0.5, 0.5]]}}, "notes_on_the_results": {"notes": ["With a gap as narrow as this crystal's, r²SCAN can put the wrong valley lowest, as it does in Ge.", "The formation energy is relative to ω-Ti (lower in r²SCAN than its usual form), antiferromagnetic δ-Mn (lower in r²SCAN than its usual form), fcc Ir and diamond Si.", "No moments survive from a start with parallel spins.", "The band gap is indirect, from Γ to X. The least direct gap lies at X."]}, "run_times": {"relaxation_and_ground_state": ["The learned potential PET-OMat, first guess at the structure, which DFT may not use (4 atoms): 9 s on 4 vCPUs (AMD EPYC).", "r²SCAN single point, 4 runs (4 atoms): from 5 s (6×6×6 k-mesh) to 9 s (6×6×6 k-mesh, spin-polarised) on 4 vCPUs (AMD EPYC), summing to 28 s.", "r²SCAN relaxation (4 atoms, 7×7×7 k-mesh, 5 steps): 8 s on 4 vCPUs (AMD EPYC).", "r²SCAN single point with band energies, 3 runs (4 atoms, 432 k-points): from 5 s (bands at 11 k-points) to 11 s (bands at 97 k-points) on 4 vCPUs (AMD EPYC), summing to 22 s.", "r²SCAN+SOC single point with band energies (4 atoms, 6×6×6 k-mesh, bands at 8 k-points): 8 s on 4 vCPUs (AMD EPYC).", "Together these used 5.0 vCPU-minutes."]}}